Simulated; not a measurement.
{"material": "amorphous SiO₂/largely crystalline HfO₂ with an oxide layer of 50% Gd and 50% Ta", "family": "dipole layers between amorphous silica and largely crystalline hafnia", "design": {"dopant": "Gd", "codopant": "Ta", "share": 50}, "added_cations_1e14_per_cm2": {"Gd": 3.63, "Ta": 3.63}, "method": "Learned potentials made this structure. NEP89 quenched the two films, and PET-MAD relaxed them, and then, with every mass set to 25 u, melted the middle of the stack at 5000 K, held it at 3200 K for 4.5 ps, cooled it to 1400 K in 9 ps and then to 100 K, and relaxed it. r²SCAN in VASP at 420 eV (PAW, Γ point, dipole correction) then relaxed it for up to 12 steps, towards 0.12 eV/Å. Atoms tagged 0 stayed where the potentials put them, and those tagged 2 moved as one body. A threshold shift is the vacuum step of a blank, which is the same stack with a layer of HfO₂, less this stack's. The learned potential is poor for open 4f shells, so it melted Y in place of Gd, and only the DFT relaxation tells the two apart. There Gd is trivalent, with its 4f electrons held in the core, so their levels are left out of the gap. Our DFT code has no PAW file of Eu, Gd or Yb with 4f in the core, so VASP calculated these cells. The undoped ones are our DFT code's.", "check_against_measurements": "This method missed its check: for six elements, differences between mean shifts were 0.32 V off, where 0.25 was allowed and predicting no change gives 0.44. That supports a large change's direction, and not its size. The other quantities are unchecked. Measured with Gd alone, in other stacks: about −0.35 V from a cap of unknown dose, though +0.11 V without the gate's silicon overlayer (Caraveo-Frescas et al., Applied Physics Letters, 2012).", "limits": "There is no silicon channel, gate metal or fixed charge, and the layer was put at the interface by hand. The potentials have no explicit long-range electrostatics. PET-MAD's energies favour large dipoles more than r²SCAN's do, so it probably exaggerates differences between layers. The slab's free faces can set its gap. The melt's height is fixed by an assumed volume for each oxide, which the added thickness mostly repeats.", "note": "This is one small glass. Its step scatters from glass to glass by 0.6 to 1.2 V, depending on the layer, so only the mean of many is a prediction. A state's shares are of its weight inside VASP's PAW spheres, and another division would give other shares.", "zero_of_the_shifts": "The blank only adds HfO₂ to HfO₂, which should shift nothing, yet its vacuum step lies 0.26 ± 0.05 V from that of the stack with no layer, for an unknown cause. So the zero of these shifts is unsure by about that much, and those from the blank were mostly more negative than the measured ones. This layer's mean shift is negative from the blank and positive from the stack with no layer, so the calculation doesn't show which way it moves a threshold.", "threshold_shift_of_all_cells_V": {"mean": -0.164, "standard_error": 0.07, "cells": 128, "mean_from_the_stack_with_no_layer": 0.1}, "r2SCAN": {"vacuum_step_hafnia_less_silica_eV": -2.096, "slab_gap_eV": 3.263, "highest_filled_state_shares": {"Si": 0.01, "O": 0.97, "Hf": 0.0, "Gd": 0.02, "Ta": 0.0}, "lowest_empty_state_shares": {"Si": 0.0, "O": 0.16, "Hf": 0.23, "Gd": 0.0, "Ta": 0.61}, "threshold_shift_V": 0.568, "largest_force_left_eV_per_angstrom": 0.059, "dopants": {"Gd": {"effective_coordination_number": 5.65, "oxygen_bond_angstrom": 2.281, "share_of_its_oxygens_on_Si": 0.43, "share_of_its_oxygens_on_Hf": 0.48}, "Ta": {"effective_coordination_number": 4.94, "oxygen_bond_angstrom": 1.937, "share_of_its_oxygens_on_Si": 0.3, "share_of_its_oxygens_on_Hf": 0.6}}, "Si_O_Si_bridges": 43, "oxygens_on_one_Si": 11, "O_O_bonds": 0}, "structure_from_the_learned_potentials": {"cell_angstrom": [10.5, 10.5, 29.0], "elements": "Si O O O O O O O O O Si O Si O O Si Si Si O O O O Si O O O O O Si O O Si O O O Si Si O O O O O O O O Si O Si O O Si Si Si O Si Si Si Si O O Si O O Si O O O Si O O Si O O O Hf Hf Hf O O Hf Hf O O O O Hf O O O Hf O O Hf O O O Hf O O Hf Hf Hf O Hf O O O O Hf O Hf O O O Hf Hf O O O O Hf O Hf O Hf O O O O Hf O O O O O O O Hf O O O O Hf Hf O O O O Gd O O Ta O O O Ta Gd O Ta O O Gd O O Ta Gd O O", "tags": "101111111000101100001001001001001111110001001000101111111000110011000111211211111111222211121212121221211221222221112122212122121222112111211222111111111111111111111111", "positions_angstrom": [[5.482, 5.372, 11.836], [1.604, 3.578, 8.483], [9.07, 1.394, 9.773], [10.382, 8.955, 13.898], [7.008, 5.887, 11.634], [7.935, 9.656, 9.643], [7.09, 0.907, 11.409], [4.477, 6.036, 10.748], [5.382, 9.503, 10.467], [5.848, 6.997, 8.846], [1.526, 3.075, 6.95], [8.261, 9.441, 5.219], [8.667, 1.325, 11.373], [1.726, 1.472, 6.885], [9.244, 7.558, 12.141], [8.852, 9.087, 12.904], [8.939, 3.014, 5.865], [4.393, 4.19, 6.892], [9.164, 0.213, 7.342], [5.529, 4.785, 5.834], [4.63, 1.419, 10.235], [5.599, 0.946, 6.048], [9.341, 0.075, 5.725], [9.374, 0.122, 12.326], [7.541, 5.536, 7.404], [2.897, 3.779, 6.287], [10.485, 4.651, 13.331], [0.413, 10.182, 5.463], [8.28, 0.438, 8.663], [2.067, 8.17, 15.426], [4.138, 5.215, 8.125], [7.196, 8.347, 5.851], [1.76, 5.547, 10.227], [7.341, 8.951, 12.143], [8.93, 2.725, 12.143], [10.026, 3.938, 11.977], [2.05, 8.781, 9.105], [3.133, 3.4, 10.565], [1.435, 9.415, 7.703], [3.192, 10.084, 5.814], [8.231, 4.339, 5.162], [9.482, 5.244, 11.127], [5.116, 2.912, 7.588], [6.744, 0.899, 8.378], [8.35, 6.916, 9.625], [7.1, 5.345, 5.844], [7.702, 2.66, 6.889], [7.386, 6.855, 8.347], [2.811, 10.0, 9.923], [7.171, 6.848, 5.164], [1.747, 3.987, 10.032], [4.342, 6.469, 9.159], [4.284, 2.609, 11.282], [7.248, 6.968, 14.954], [4.332, 10.432, 9.642], [8.417, 6.46, 11.165], [6.887, 9.846, 10.892], [1.708, 10.411, 6.446], [7.702, 8.119, 7.381], [9.097, 1.572, 5.074], [5.974, 5.91, 14.805], [3.237, 7.625, 8.88], [4.488, 10.1, 8.044], [6.295, 1.896, 7.186], [0.852, 8.252, 9.984], [0.625, 3.281, 10.99], [5.653, 8.899, 5.869], [4.717, 10.113, 6.434], [10.487, 3.394, 6.376], [2.194, 8.154, 12.809], [1.533, 8.874, 14.029], [1.915, 10.428, 14.39], [4.647, 5.84, 23.926], [1.103, 5.905, 20.225], [7.717, 3.648, 16.492], [6.086, 9.344, 22.4], [10.456, 2.26, 18.394], [1.036, 2.237, 13.993], [9.285, 0.819, 19.152], [7.477, 0.5, 19.82], [2.268, 7.602, 19.767], [6.492, 0.252, 18.141], [6.583, 2.333, 20.263], [8.808, 5.761, 19.667], [2.205, 5.842, 23.875], [0.836, 2.343, 22.394], [9.898, 9.342, 23.926], [4.971, 0.593, 22.108], [5.205, 5.879, 13.371], [4.038, 2.342, 17.287], [0.728, 7.725, 18.374], [10.22, 7.593, 22.112], [5.061, 9.323, 18.488], [4.972, 7.592, 22.113], [3.817, 0.382, 17.99], [10.221, 4.093, 22.11], [10.208, 9.491, 18.52], [2.205, 2.343, 23.868], [6.486, 4.776, 18.062], [8.752, 4.091, 23.503], [6.089, 2.342, 22.404], [7.443, 4.132, 19.773], [9.898, 5.842, 23.926], [7.636, 7.438, 19.746], [3.584, 9.249, 19.903], [4.971, 4.091, 22.112], [2.247, 0.59, 21.912], [8.129, 9.528, 14.421], [0.837, 5.843, 22.4], [2.206, 9.346, 23.873], [3.499, 4.09, 23.5], [7.456, 2.345, 23.882], [7.499, 4.088, 21.919], [6.308, 9.042, 16.436], [2.354, 4.138, 19.777], [10.25, 5.892, 18.114], [7.499, 0.598, 21.919], [3.414, 2.415, 19.33], [7.498, 7.592, 21.918], [4.646, 9.342, 23.924], [3.499, 0.591, 23.498], [8.731, 9.078, 19.83], [6.086, 5.841, 22.402], [5.943, 2.53, 16.938], [3.5, 7.591, 23.501], [7.456, 9.346, 23.873], [6.228, 9.338, 20.255], [2.249, 4.094, 21.914], [1.078, 9.373, 20.264], [8.751, 7.592, 23.502], [9.9, 2.341, 23.923], [10.22, 0.592, 22.108], [8.66, 7.452, 17.64], [1.098, 2.303, 20.268], [4.647, 2.34, 23.926], [3.752, 4.452, 17.921], [1.132, 0.492, 18.236], [2.496, 0.546, 19.719], [7.456, 5.843, 23.875], [4.326, 1.035, 15.403], [0.792, 4.105, 18.496], [2.249, 7.592, 21.918], [0.836, 9.342, 22.398], [8.752, 0.592, 23.503], [3.649, 5.853, 20.022], [9.357, 9.752, 16.642], [8.097, 1.984, 15.389], [2.741, 2.902, 15.809], [0.767, 4.118, 15.278], [6.66, 4.502, 15.091], [0.011, 2.244, 16.448], [2.856, 6.554, 15.942], [6.076, 7.493, 18.453], [3.588, 7.378, 17.987], [2.54, 5.481, 14.554], [7.945, 8.354, 16.051], [9.952, 0.775, 14.888], [4.866, 6.298, 15.982], [4.903, 5.881, 18.551], [3.752, 1.976, 12.719], [8.59, 3.199, 18.443], [0.968, 6.905, 11.57], [5.416, 3.734, 11.678], [9.368, 4.934, 16.532], [2.806, 1.624, 14.306], [6.41, 0.707, 15.795], [6.205, 5.791, 20.282], [1.405, 5.801, 16.827]]}, "structure_after_r2SCAN": {"cell_angstrom": [10.5, 10.5, 29.0], "elements": "Si O O O O O O O O O Si O Si O O Si Si Si O O O O Si O O O O O Si O O Si O O O Si Si O O O O O O O O Si O Si O O Si Si Si O Si Si Si Si O O Si O O Si O O O Si O O Si O O O Hf Hf Hf O O Hf Hf O O O O Hf O O O Hf O O Hf O O O Hf O O Hf Hf Hf O Hf O O O O Hf O Hf O O O Hf Hf O O O O Hf O Hf O Hf O O O O Hf O O O O O O O Hf O O O O Hf Hf O O O O Gd O O Ta O O O Ta Gd O Ta O O Gd O O Ta Gd O O", "tags": "101111111000101100001001001001001111110001001000101111111000110011000111211211111111222211121212121221211221222221112122212122121222112111211222111111111111111111111111", "positions_angstrom": [[5.43, 5.257, 11.723], [1.604, 3.578, 8.483], [9.065, 1.316, 9.815], [10.542, 8.574, 13.628], [6.916, 5.828, 11.532], [7.922, 9.6, 9.564], [7.103, 0.693, 11.468], [4.407, 5.982, 10.708], [5.346, 9.405, 10.452], [5.848, 6.997, 8.846], [1.526, 3.075, 6.95], [8.261, 9.441, 5.219], [8.685, 1.095, 11.397], [1.726, 1.472, 6.885], [9.24, 7.202, 12.069], [8.89, 8.736, 12.714], [8.939, 3.014, 5.865], [4.393, 4.19, 6.892], [9.164, 0.213, 7.342], [5.529, 4.785, 5.834], [4.694, 1.353, 10.133], [5.599, 0.946, 6.048], [9.341, 0.075, 5.725], [9.406, -0.185, 12.233], [7.541, 5.536, 7.404], [2.897, 3.779, 6.287], [10.492, 4.511, 13.163], [0.413, 10.182, 5.463], [8.28, 0.438, 8.663], [2.092, 7.84, 15.323], [4.138, 5.215, 8.125], [7.196, 8.347, 5.851], [1.69, 5.406, 10.291], [7.392, 8.669, 11.942], [9.005, 2.426, 12.251], [9.981, 3.706, 11.881], [2.017, 8.768, 9.113], [3.082, 3.252, 10.603], [1.435, 9.415, 7.703], [3.192, 10.084, 5.814], [8.231, 4.339, 5.162], [9.232, 4.839, 10.979], [5.116, 2.912, 7.588], [6.744, 0.899, 8.378], [8.393, 6.816, 9.583], [7.1, 5.345, 5.844], [7.702, 2.66, 6.889], [7.386, 6.855, 8.347], [2.792, 9.984, 9.929], [7.171, 6.848, 5.164], [1.716, 3.854, 10.046], [4.333, 6.472, 9.136], [4.326, 2.5, 11.192], [7.31, 6.412, 14.803], [4.323, 10.364, 9.626], [8.378, 6.193, 11.056], [6.879, 9.681, 10.816], [1.708, 10.411, 6.446], [7.702, 8.119, 7.381], [9.097, 1.572, 5.074], [5.997, 5.419, 14.665], [3.209, 7.612, 8.881], [4.488, 10.1, 8.044], [6.295, 1.896, 7.186], [0.855, 8.215, 10.036], [0.575, 3.063, 10.893], [5.653, 8.899, 5.869], [4.717, 10.113, 6.434], [10.487, 3.394, 6.376], [2.492, 7.992, 12.737], [1.675, 8.61, 13.926], [1.912, 10.163, 14.347], [4.647, 5.296, 23.591], [1.094, 5.366, 19.901], [7.749, 3.176, 16.235], [6.086, 8.799, 22.064], [10.485, 1.737, 18.113], [1.129, 1.953, 13.699], [9.273, 0.304, 18.814], [7.482, -0.035, 19.502], [2.287, 7.088, 19.465], [6.504, -0.29, 17.837], [6.597, 1.8, 19.945], [8.807, 5.231, 19.406], [2.206, 5.298, 23.54], [0.836, 1.798, 22.059], [9.898, 8.798, 23.591], [4.971, 0.049, 21.773], [5.153, 5.61, 13.299], [4.113, 1.823, 17.048], [0.72, 7.21, 18.128], [10.22, 7.048, 21.776], [5.06, 8.8, 18.201], [4.972, 7.047, 21.778], [3.841, -0.132, 17.74], [10.222, 3.549, 21.775], [10.206, 8.975, 18.263], [2.206, 1.798, 23.532], [6.559, 4.296, 17.742], [8.752, 3.546, 23.168], [6.089, 1.798, 22.069], [7.45, 3.601, 19.456], [9.898, 5.297, 23.591], [7.66, 6.922, 19.444], [3.579, 8.721, 19.612], [4.971, 3.547, 21.777], [2.247, 0.046, 21.577], [8.203, 9.025, 14.23], [0.837, 5.299, 22.065], [2.206, 8.802, 23.538], [3.499, 3.546, 23.165], [7.456, 1.801, 23.547], [7.499, 3.543, 21.584], [6.304, 8.516, 16.148], [2.41, 3.612, 19.456], [10.302, 5.367, 17.933], [7.499, 0.053, 21.584], [3.424, 1.863, 19.087], [7.498, 7.048, 21.583], [4.646, 8.797, 23.588], [3.5, 0.046, 23.163], [8.72, 8.579, 19.572], [6.086, 5.297, 22.067], [6.016, 2.024, 16.735], [3.5, 7.046, 23.166], [7.456, 8.801, 23.538], [6.221, 8.82, 19.948], [2.249, 3.549, 21.578], [1.081, 8.85, 19.968], [8.751, 7.047, 23.167], [9.9, 1.796, 23.588], [10.22, 0.047, 21.773], [8.68, 6.972, 17.453], [1.09, 1.771, 19.953], [4.647, 1.795, 23.591], [3.828, 3.863, 17.731], [1.134, -0.044, 17.946], [2.502, 0.01, 19.41], [7.456, 5.299, 23.54], [4.344, 0.608, 15.221], [0.858, 3.577, 18.18], [2.249, 7.047, 21.582], [0.836, 8.798, 22.063], [8.752, 0.047, 23.167], [3.628, 5.374, 19.694], [9.379, 9.253, 16.406], [8.164, 1.531, 15.171], [2.837, 2.561, 15.603], [0.788, 3.769, 15.061], [6.633, 3.969, 14.829], [0.113, 1.806, 16.183], [2.884, 6.181, 15.71], [6.105, 6.995, 18.173], [3.616, 6.925, 17.714], [2.534, 5.184, 14.267], [7.978, 7.853, 15.842], [10.053, 0.38, 14.62], [4.896, 5.737, 15.888], [4.944, 5.378, 18.227], [3.925, 1.789, 12.624], [8.64, 2.699, 18.17], [1.025, 6.816, 11.63], [5.45, 3.637, 11.497], [9.397, 4.473, 16.324], [2.87, 1.341, 14.112], [6.461, 0.208, 15.497], [6.194, 5.248, 19.959], [1.494, 5.37, 16.627]]}, "run_times": ["melt and quench of 2 cells with the learned potential PET-MAD, 64 runs (168 atoms): 2,312 to 5,656 s each on 4 vCPUs (AMD EPYC, Intel Xeon).", "r²SCAN relaxation in VASP, 128 runs (168 atoms): 1,260 to 5,704 s each on 16 vCPUs (AMD EPYC, Intel Xeon).", "HSE06 single point in VASP, 4 runs (168 atoms): 2,047 to 4,325 s each on 16 vCPUs (AMD EPYC)."]}